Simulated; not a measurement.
{"material": "amorphous SiO₂/largely crystalline HfO₂ with an oxide layer of 50% Ba and 50% Tl", "family": "dipole layers between amorphous silica and largely crystalline hafnia", "design": {"dopant": "Tl", "codopant": "Ba", "share": 50}, "added_cations_1e14_per_cm2": {"Ba": 3.63, "Tl": 3.63}, "method": "Learned potentials made this structure. NEP89 quenched the two films, and PET-MAD relaxed them, and then, with every mass set to 25 u, melted the middle of the stack at 5000 K, held it at 3200 K for 4.5 ps, cooled it to 1400 K in 9 ps and then to 100 K, and relaxed it. r²SCAN at 500 eV (PAW, Γ point, dipole correction) then relaxed it for up to 12 steps, towards 0.12 eV/Å. Atoms tagged 0 stayed where the potentials put them, and those tagged 2 moved as one body. The undoped stacks' and crystalline oxides' values were calculated beforehand in the DFT code, with the same PAW files. A threshold shift is the vacuum step of a blank, which is the same stack with a layer of HfO₂, less this stack's.", "check_against_measurements": "This method missed its check: for six elements, differences between mean shifts were 0.32 V off, where 0.25 was allowed and predicting no change gives 0.44. That supports a large change's direction, and not its size. The other quantities are unchecked. No measured shift was compared for Ba. No measured shift was compared for Tl.", "limits": "There is no silicon channel, gate metal or fixed charge, and the layer was put at the interface by hand. The potentials have no explicit long-range electrostatics. PET-MAD's energies favour large dipoles more than r²SCAN's do, so it probably exaggerates differences between layers. The slab's free faces can set its gap. The melt's height is fixed by an assumed volume for each oxide, which the added thickness mostly repeats.", "note": "This is one small glass. Its step scatters from glass to glass by 0.6 to 1.2 V, depending on the layer, so only the mean of many is a prediction. A state's shares are as the DFT code divides it among the atoms, and another division would give other shares.", "zero_of_the_shifts": "The blank only adds HfO₂ to HfO₂, which should shift nothing, yet its vacuum step lies 0.26 ± 0.05 V from that of the stack with no layer, for an unknown cause. So the zero of these shifts is unsure by about that much, and those from the blank were mostly more negative than the measured ones.", "threshold_shift_of_all_cells_V": {"mean": -1.198, "standard_error": 0.087, "cells": 123, "mean_from_the_stack_with_no_layer": -0.944}, "r2SCAN": {"vacuum_step_hafnia_less_silica_eV": -0.663, "slab_gap_eV": 3.325, "highest_filled_state_shares": {"Si": 0.02, "O": 0.63, "Hf": 0.02, "Ba": 0.01, "Tl": 0.33}, "lowest_empty_state_shares": {"Si": 0.03, "O": 0.36, "Hf": 0.05, "Ba": 0.07, "Tl": 0.49}, "threshold_shift_V": -0.756, "largest_force_left_eV_per_angstrom": 0.098, "dopants": {"Ba": {"effective_coordination_number": 5.66, "oxygen_bond_angstrom": 2.754, "share_of_its_oxygens_on_Si": 0.61, "share_of_its_oxygens_on_Hf": 0.56}, "Tl": {"effective_coordination_number": 3.69, "oxygen_bond_angstrom": 2.664, "share_of_its_oxygens_on_Si": 0.86, "share_of_its_oxygens_on_Hf": 0.21}}, "Si_O_Si_bridges": 41, "oxygens_on_one_Si": 14, "O_O_bonds": 0}, "structure_from_the_learned_potentials": {"cell_angstrom": [10.5, 10.5, 30.0], "elements": "Si O O Si Si Si Si O O Si Si O Si O O O O O O Si O O Si O O O O Si O Si O Si O O O O O O Si O O O Si O Si O Si Si O Si O Si Si O O Si O O O O O O O Si O Si O O O O O O O O O Hf Hf Hf O O O Hf O Hf O Hf O Hf Hf Hf O O O Hf O O Hf Hf O O Hf Hf O O O Hf O O Hf O O Hf O O O O O Hf Hf O O Hf O O Hf O O Hf Hf O O O O O O O O O O O Hf O O O Ba Tl Tl Tl Ba Ba Tl Ba O O O O O O", "tags": "00011000001101010111011001100101111101110100111110001101111001001010101012121222221222212211211211212121112211121121212211221222211121121121112211111111111111", "positions_angstrom": [[0.76, 0.581, 6.182], [4.452, 4.374, 8.348], [8.65, 3.185, 7.071], [4.879, 6.872, 17.069], [10.104, 5.249, 10.595], [4.683, 7.5, 6.881], [5.706, 1.906, 6.274], [0.191, 9.733, 6.888], [2.17, 0.05, 5.529], [8.631, 1.666, 6.482], [7.333, 8.577, 13.36], [2.736, 5.875, 9.566], [9.533, 9.768, 8.031], [0.736, 0.112, 13.278], [4.379, 6.017, 6.268], [8.867, 5.238, 11.576], [1.183, 1.844, 7.107], [2.224, 1.644, 20.56], [7.031, 6.833, 9.521], [7.298, 0.892, 12.884], [5.341, 3.475, 6.01], [4.634, 7.43, 10.722], [6.258, 7.016, 10.951], [3.704, 10.429, 7.784], [3.813, 7.754, 8.237], [3.438, 0.225, 12.201], [10.464, 6.769, 10.0], [9.352, 4.511, 7.674], [2.787, 3.875, 6.371], [2.182, 3.882, 12.11], [4.206, 8.718, 5.891], [9.892, 9.802, 12.721], [10.386, 9.522, 9.393], [8.915, 10.291, 16.154], [7.601, 2.196, 13.724], [5.224, 10.098, 9.973], [7.197, 1.58, 5.731], [6.728, 10.069, 13.68], [3.223, 4.333, 9.475], [6.974, 8.228, 11.791], [8.646, 0.603, 7.724], [2.643, 4.546, 13.485], [1.56, 3.396, 7.318], [2.054, 3.38, 8.864], [3.354, 7.354, 9.705], [6.74, 7.476, 14.334], [0.497, 8.283, 10.276], [2.218, 0.942, 13.128], [2.135, 8.292, 10.216], [7.62, 7.162, 8.03], [9.89, 1.242, 5.488], [4.726, 0.668, 8.814], [4.66, 0.638, 11.189], [5.756, 8.267, 17.117], [8.622, 8.436, 8.027], [10.19, 10.347, 17.085], [8.973, 8.774, 13.649], [4.086, 1.633, 9.992], [0.918, 4.601, 11.335], [9.582, 4.357, 9.271], [0.354, 4.46, 7.039], [2.76, 1.183, 14.606], [4.675, 0.869, 5.554], [4.265, 4.461, 6.723], [6.018, 1.201, 11.87], [3.661, 10.243, 6.159], [3.452, 3.951, 11.033], [8.454, 5.859, 7.446], [0.072, 8.722, 11.752], [5.608, 1.663, 7.891], [6.122, 5.699, 11.852], [6.298, 7.531, 7.143], [7.12, 3.281, 18.807], [6.507, 1.561, 24.509], [4.563, 10.19, 18.927], [5.069, 1.56, 22.984], [5.867, 1.539, 18.974], [10.324, 5.056, 22.979], [6.181, 10.309, 22.697], [8.952, 5.054, 24.448], [3.655, 6.816, 22.504], [10.319, 1.56, 22.98], [10.029, 1.534, 20.781], [5.066, 8.561, 22.989], [3.653, 10.313, 22.501], [7.654, 10.308, 24.081], [8.913, 3.3, 22.496], [3.331, 6.796, 20.412], [7.657, 6.808, 24.082], [7.657, 3.305, 24.079], [0.606, 1.202, 17.015], [7.513, 8.597, 20.654], [3.695, 8.565, 24.461], [0.721, 5.06, 19.282], [7.525, 5.033, 20.59], [8.907, 6.81, 22.497], [3.274, 10.325, 20.428], [8.541, 10.362, 20.38], [1.255, 8.56, 24.508], [10.035, 5.097, 20.878], [2.404, 6.81, 24.086], [8.551, 3.261, 20.366], [6.19, 3.308, 22.688], [2.25, 8.516, 20.637], [9.799, 10.403, 18.743], [3.365, 3.336, 20.377], [0.94, 3.308, 22.688], [6.512, 5.056, 24.509], [0.77, 1.678, 19.097], [5.229, 1.5, 17.059], [7.132, 6.842, 18.898], [2.406, 3.308, 24.083], [5.666, 5.435, 17.013], [2.218, 5.041, 20.686], [0.933, 6.81, 22.695], [4.522, 6.85, 18.739], [0.931, 10.311, 22.695], [8.58, 6.814, 20.387], [2.402, 10.311, 24.085], [8.947, 8.56, 24.452], [4.776, 8.469, 20.856], [6.005, 8.628, 19.213], [3.697, 1.56, 24.458], [3.662, 3.306, 22.5], [6.048, 4.994, 19.104], [6.182, 6.811, 22.698], [1.26, 5.057, 24.509], [10.318, 8.561, 22.981], [5.073, 5.057, 22.985], [1.878, 6.748, 18.858], [9.945, 3.376, 18.892], [10.037, 8.564, 20.756], [8.903, 10.311, 22.495], [4.794, 5.125, 20.791], [4.738, 1.58, 20.759], [6.507, 8.559, 24.512], [1.855, 10.294, 18.929], [7.1, 10.312, 18.822], [1.254, 1.563, 24.51], [7.464, 1.554, 20.592], [0.789, 8.461, 19.132], [9.876, 6.718, 18.804], [3.701, 5.059, 24.454], [8.947, 1.555, 24.454], [4.192, 6.564, 13.485], [10.419, 2.48, 14.72], [7.597, 1.972, 16.206], [7.934, 5.024, 13.674], [8.301, 7.726, 16.425], [3.741, 3.359, 16.261], [7.011, 3.745, 10.488], [3.462, 9.962, 16.508], [0.492, 8.913, 17.084], [8.746, 0.36, 12.186], [1.778, 2.3, 12.334], [3.713, 7.017, 16.002], [4.615, 3.431, 18.835], [1.941, 3.408, 18.696]]}, "structure_after_r2SCAN": {"cell_angstrom": [10.5, 10.5, 30.0], "elements": "Si O O Si Si Si Si O O Si Si O Si O O O O O O Si O O Si O O O O Si O Si O Si O O O O O O Si O O O Si O Si O Si Si O Si O Si Si O O Si O O O O O O O Si O Si O O O O O O O O O Hf Hf Hf O O O Hf O Hf O Hf O Hf Hf Hf O O O Hf O O Hf Hf O O Hf Hf O O O Hf O O Hf O O Hf O O O O O Hf Hf O O Hf O O Hf O O Hf Hf O O O O O O O O O O O Hf O O O Ba Tl Tl Tl Ba Ba Tl Ba O O O O O O", "tags": "00011000001101010111011001100101111101110100111110001101111001001010101012121222221222212211211211212121112211121121212211221222211121121121112211111111111111", "positions_angstrom": [[0.76, 0.581, 6.182], [4.452, 4.374, 8.348], [8.65, 3.185, 7.071], [4.297, 7.188, 16.961], [10.092, 5.296, 10.563], [4.683, 7.5, 6.881], [5.706, 1.906, 6.274], [0.191, 9.733, 6.888], [2.17, 0.05, 5.529], [8.631, 1.666, 6.482], [7.258, 8.699, 13.276], [2.719, 5.88, 9.534], [9.533, 9.768, 8.031], [0.656, 0.16, 13.157], [4.379, 6.017, 6.268], [8.869, 5.305, 11.56], [1.183, 1.844, 7.107], [1.582, 1.985, 20.475], [7.015, 6.832, 9.512], [7.282, 0.977, 12.732], [5.341, 3.475, 6.01], [4.608, 7.429, 10.718], [6.24, 7.054, 10.939], [3.704, 10.429, 7.784], [3.813, 7.754, 8.237], [3.377, 0.314, 12.188], [10.442, 6.795, 9.923], [9.352, 4.511, 7.674], [2.787, 3.875, 6.371], [2.149, 3.932, 12.076], [4.206, 8.718, 5.891], [9.827, 9.826, 12.633], [10.383, 9.552, 9.395], [8.41, 10.69, 15.997], [7.67, 2.32, 13.467], [5.19, 10.126, 10.002], [7.197, 1.58, 5.731], [6.673, 10.196, 13.556], [3.22, 4.34, 9.468], [6.962, 8.302, 11.71], [8.646, 0.603, 7.724], [2.589, 4.571, 13.471], [1.56, 3.396, 7.318], [2.054, 3.38, 8.864], [3.334, 7.355, 9.696], [6.591, 7.63, 14.242], [0.48, 8.292, 10.256], [2.103, 1.035, 13.052], [2.117, 8.297, 10.207], [7.62, 7.162, 8.03], [9.89, 1.242, 5.488], [4.726, 0.668, 8.814], [4.594, 0.709, 11.172], [5.186, 8.575, 17.017], [8.622, 8.436, 8.027], [9.649, 10.707, 16.979], [8.891, 8.867, 13.608], [4.033, 1.658, 9.94], [0.92, 4.693, 11.302], [9.582, 4.357, 9.271], [0.354, 4.46, 7.039], [2.566, 1.333, 14.536], [4.675, 0.869, 5.554], [4.265, 4.461, 6.723], [5.951, 1.327, 11.802], [3.661, 10.243, 6.159], [3.45, 3.993, 11.033], [8.454, 5.859, 7.446], [0.018, 8.682, 11.737], [5.608, 1.663, 7.891], [6.132, 5.77, 11.886], [6.298, 7.531, 7.143], [6.531, 3.604, 18.676], [5.832, 1.894, 24.411], [3.964, 10.526, 18.845], [4.394, 1.893, 22.886], [5.26, 1.855, 18.884], [9.649, 5.389, 22.881], [5.506, 10.642, 22.599], [8.277, 5.388, 24.35], [2.98, 7.149, 22.406], [9.644, 1.893, 22.882], [9.381, 1.857, 20.679], [4.392, 8.895, 22.891], [2.978, 10.646, 22.403], [6.979, 10.642, 23.983], [8.238, 3.633, 22.398], [2.7, 7.129, 20.307], [6.982, 7.141, 23.984], [6.983, 3.638, 23.981], [0.097, 1.54, 16.928], [6.87, 8.921, 20.564], [3.021, 8.898, 24.363], [0.105, 5.396, 19.194], [6.874, 5.343, 20.492], [8.232, 7.143, 22.399], [2.651, 10.662, 20.336], [7.919, 10.688, 20.269], [0.58, 8.894, 24.41], [9.382, 5.434, 20.771], [1.729, 7.143, 23.988], [7.923, 3.584, 20.26], [5.515, 3.642, 22.59], [1.609, 8.843, 20.551], [9.194, 10.763, 18.615], [2.735, 3.668, 20.277], [0.266, 3.641, 22.59], [5.838, 5.389, 24.411], [0.157, 2.022, 19.012], [4.744, 1.8, 16.959], [6.5, 7.153, 18.818], [1.731, 3.641, 23.985], [5.055, 5.74, 16.902], [1.571, 5.375, 20.599], [0.258, 7.143, 22.597], [3.886, 7.188, 18.606], [0.256, 10.644, 22.597], [7.936, 7.133, 20.295], [1.727, 10.644, 23.987], [8.273, 8.893, 24.354], [4.128, 8.787, 20.75], [5.386, 8.954, 19.127], [3.022, 1.894, 24.36], [2.987, 3.64, 22.402], [5.425, 5.294, 19.0], [5.507, 7.144, 22.6], [0.586, 5.39, 24.411], [9.643, 8.894, 22.883], [4.398, 5.39, 22.887], [1.258, 7.084, 18.756], [9.335, 3.708, 18.802], [9.387, 8.922, 20.654], [8.229, 10.644, 22.397], [4.144, 5.459, 20.674], [4.087, 1.906, 20.674], [5.833, 8.892, 24.414], [1.248, 10.625, 18.857], [6.511, 10.611, 18.711], [0.58, 1.896, 24.412], [6.823, 1.878, 20.478], [0.171, 8.801, 19.06], [9.25, 7.074, 18.717], [3.026, 5.392, 24.356], [8.272, 1.888, 24.356], [4.092, 6.65, 13.486], [9.979, 2.643, 14.447], [7.061, 2.34, 16.067], [7.915, 5.277, 13.65], [7.794, 8.108, 16.477], [3.12, 3.558, 16.145], [7.004, 3.783, 10.528], [2.872, 10.163, 16.458], [-0.087, 9.253, 16.998], [8.693, 0.361, 12.027], [1.695, 2.364, 12.209], [3.191, 7.366, 15.832], [4.015, 3.719, 18.746], [1.337, 3.75, 18.602]]}, "run_times": ["melt and quench of 2 cells with the learned potential PET-MAD, 64 runs (158 atoms): 1,939 to 5,186 s each on 4 vCPUs (AMD EPYC, Intel Xeon).", "r²SCAN relaxation, 123 runs (158 atoms): 122 to 1,612 s each on 16 vCPUs (AMD EPYC, Intel Xeon).", "HSE06 single point, 4 runs (158 atoms): 371 to 1,193 s each on 16 vCPUs (AMD EPYC, Intel Xeon)."]}